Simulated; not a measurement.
{"formula": "Na2AuSn3", "space_group": "P6_3/mmc", "property": "plasma frequency and Fermi velocity", "method": {"name": "r²SCAN", "program": "The DFT code and BoltzTraP2 26.3.1", "known_error": "In our tests on 28 metals, its plasma frequencies missed the measured ones by 13% in the median and were mostly too high, most of all in the magnets Fe and FeSn, at 1.7 and 2.6 times the measured."}, "notes": ["BoltzTraP2 interpolated the bands from 9485 irreducible k-points. The sums over the Fermi surface are at 300 K, without spin–orbit coupling. The plasma frequency is Drude's, unscreened. All electrons are taken to have one mean free path λ, which isn't calculated. Correlations that make electrons heavier are left out."], "values": {"plasma_frequency_eV": 1.92, "rms_fermi_velocity_1e5_m_per_s": 5.1, "resistivity_times_mean_free_path_1e-16_ohm_m2": 73.2, "lowest_plasma_frequency_eV": 1.77, "highest_plasma_frequency_eV": 1.99, "resistivity_times_mean_free_path_along_best_axis_1e-16_ohm_m2": 71.2, "resistivity_times_mean_free_path_along_worst_axis_1e-16_ohm_m2": 77.5}, "structure": {"cell": {"a": 9.669, "c": 7.579}, "sites": [["Na", "2b", 0, 0, 0.25], ["Na", "6h", 0.4677, 0.9354, 0.25], ["Au", "4f", "1/3", "2/3", 0.537], ["Sn", "12k", 0.1711, 0.3422, 0.5542]], "relaxed_in": "r²SCAN", "starting_structure": "a calculated one from the Materials Project"}, "ground_state": {"method": "r²SCAN", "program": "dft", "energy_above_hull_meV_per_atom": 0, "magnetic_order": "none"}, "notes_on_the_results": {"notes": ["The plasma frequency is 1.99 eV in the ab plane and 1.77 along c, with a root mean square of 1.92. On their own k-mesh, these sums have 0.14 states per eV and atom at the Fermi level.", "The resistivity times λ is 71.2 × 10⁻¹⁶ Ω m² in the ab plane and 77.5 along c, with a harmonic mean of 73.2."]}, "run_times": {"this_property": ["r²SCAN single point with band energies, 28 runs (24 atoms, 96 k-points): from 18 s (bands at 20 k-points) to 3.7 min (bands at 949 k-points) on 16 vCPUs, summing to 58 min.", "BoltzTraP2, band interpolation and Boltzmann transport, 6 runs (24 atoms, 8 bands): from 4 s (20 irreducible k-points) to 30 s (1,350 irreducible k-points) on 4 vCPUs (AMD EPYC), summing to 58 s.", "BoltzTraP2, band interpolation and Boltzmann transport, 2 runs (24 atoms, 8 bands): 79 s (3,500 irreducible k-points) and 8.7 min (9,485 irreducible k-points) on 32 vCPUs (AMD EPYC).", "Together these used 21 vCPU-hours."]}}